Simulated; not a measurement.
{"formula": "Ba13Sn8Si6P22", "space_group": "I-42m", "property": "electric field gradients and quadrupole couplings", "method": {"name": "r²SCAN+rVV10", "program": "dft", "known_error": "In our tests on 74 crystals, 83 quadrupole couplings of various elements lay typically 10% from the measured ones, and within 25% four times in five, though small ones can be far off."}, "notes": ["The gradients are for atoms at rest. Vzz is the tensor's principal value of largest size. A coupling is the size of eQVzz/h, for the isotope's tabulated quadrupole moment Q (Stone, IAEA, INDC(NDS)-0833, 2021). A site's number counts its element's sites in the structure's order.", "Spin–orbit coupling is left out, which can move the gradients at and beside Sn. In our tests it moved some heavy elements' by next to nothing, and Bi's in Bi₂Se₃ by over half."], "caution": "The crystal's structure or ground state is in some doubt; see the notes after the results.", "structure": {"cell": {"a": 14.086, "c": 13.406}, "sites": [["Ba", "2a", 0, 0, 0], ["Ba", "8i", 0.1696, 0.1696, 0.3263], ["Ba", "16j", 0.1252, 0.3648, 0.5811], ["Sn", "16j", 0.0508, 0.2286, 0.83], ["Si", "4d", 0, 0.5, 0.25], ["Si", "8i", 0.084, 0.084, 0.597], ["P", "4e", 0, 0, 0.2928], ["P", "8g", 0.1837, 0, 0.5], ["P", "8i", 0.1712, 0.1712, 0.9657], ["P", "8i", 0.1765, 0.1765, 0.6948], ["P", "16j", 0.0919, 0.4019, 0.3425]], "relaxed_in": "r²SCAN+rVV10", "starting_structure": "a guess, made by putting other elements into another crystal's structure, and relaxing or resizing it with learned potentials"}, "values": {"sites": {"Ba1": {"Vzz_1e21_V_per_m2": 11.1, "asymmetry": 0.0, "Vzz_axis": "along c", "isotope": "137Ba", "quadrupole_coupling_size_MHz": 63.4, "highest_NQR_line_MHz": 31.7}, "Ba2": {"Vzz_1e21_V_per_m2": 5.82, "asymmetry": 0.06, "Vzz_axis": "at 53° to its shortest bond (to P)", "isotope": "137Ba", "quadrupole_coupling_size_MHz": 33.2, "highest_NQR_line_MHz": 16.6}, "Ba3": {"Vzz_1e21_V_per_m2": 3.76, "asymmetry": 0.72, "Vzz_axis": "at 76° to its shortest bond (to P)", "isotope": "137Ba", "quadrupole_coupling_size_MHz": 21.5, "highest_NQR_line_MHz": 11.6}, "Sn": {"Vzz_1e21_V_per_m2": -17.1, "asymmetry": 0.3}, "Si1": {"Vzz_1e21_V_per_m2": 0.52, "asymmetry": 0.0}, "Si2": {"Vzz_1e21_V_per_m2": -1.22, "asymmetry": 0.57}, "P1": {"Vzz_1e21_V_per_m2": -6.28, "asymmetry": 0.31}, "P2": {"Vzz_1e21_V_per_m2": -5.93, "asymmetry": 0.73}, "P3": {"Vzz_1e21_V_per_m2": -6.29, "asymmetry": 0.32}, "P4": {"Vzz_1e21_V_per_m2": -3.25, "asymmetry": 0.54}, "P5": {"Vzz_1e21_V_per_m2": 4.92, "asymmetry": 0.69}}}, "ground_state": {"method": "r²SCAN+rVV10", "program": "dft", "energy_above_hull_meV_per_atom": 0, "magnetic_order": "none"}, "notes_on_the_results": {"notes": ["The remaining notes are on the crystal's structure and ground state.", "At its size, the gap in r²SCAN+rVV10 is typically 20 to 40% too narrow, by our tests, and can be under half the real one."]}, "run_times": {"this_property": ["r²SCAN+rVV10 single point with electric field gradients (49 atoms, 3×3×3 k-mesh): 34 s on 16 vCPUs (AMD EPYC)."]}}